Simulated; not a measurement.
{"formula": "Hf2Se3S", "space_group": "Pmn2_1", "property": "refractive index and optical absorption", "method": {"name": "r²SCAN+rVV10 by independent particles, moved to HSE06's gap, without excitons, local fields, phonons or spin–orbit coupling", "program": "dft", "known_error": "In our tests on 54 crystals with direct gaps over 1.2 eV, it missed the refractive index measured below the gap by 3% on average, while Abbe numbers were about a quarter too high, and absorption near the edge was often only half the measured."}, "notes": ["Local fields would lower the index and the absorption most for light polarised perpendicular to its layers. In our tests on four layered semiconductors, that index less the one within the layers was 0.2 to 0.6 too high, so a large birefringence may be half the real one, and a small one many times too small or of the wrong sign.", "The onsets share the error of HSE06's gap. In our tests on 150 semiconductors to which it gave 1 to 4 eV, HSE06 missed the measured gap by 0.3 eV on average, and was up to about 1 eV too narrow in ionic ones.", "The remaining notes are on the crystal's structure and ground state.", "With spin–orbit coupling a gap in r²SCAN+rVV10 is usually too narrow, so it needn't be nearer the real one than the gap without."], "caution": "Some of these results are doubtful; see the notes after them.", "structure": {"cell": {"a": 3.722, "b": 6.443, "c": 12.455}, "sites": [["Hf", "2a", 0, 0.0803, 0], ["Hf", "2a", 0, 0.4147, 0.499], ["Se", "2a", 0, 0.4162, 0.1248], ["Se", "2a", 0, 0.7489, 0.8717], ["Se", "2a", 0, 0.7501, 0.3727], ["S", "2a", 0, 0.0838, 0.6103]], "relaxed_in": "r²SCAN+rVV10", "starting_structure": "a calculated one from the Open Quantum Materials Database"}, "values": {"refractive_index_at_long_wavelengths": 2.99, "electronic_permittivity": 8.97, "refractive_index_at_589_nm": 3.76, "refractive_index_at_589_nm_by_polarisation": {"along a": 4.11, "along b": 4.09, "along c": 2.98}, "birefringence_at_long_wavelengths": 0.529, "birefringence_at_589_nm": 1.13, "abbe_number": null, "onset_of_direct_absorption_at_1_per_μm_eV": 2.19, "onset_above_band_gap_eV": 0.91, "onset_of_direct_absorption_at_10_per_μm_eV": 2.33, "direct_absorption_at_589_nm_per_μm": 0.44, "efficiency_of_an_ideal_solar_cell_0.5_μm_thick_by_direct_absorption_percent": 15.5}, "ground_state": {"method": "r²SCAN+rVV10", "program": "dft", "energy_above_hull_meV_per_atom": 6, "magnetic_order": "none"}, "notes_on_the_results": {"notes": ["Every transition is moved up by 0.38 eV, which makes the least direct gap 1.34 eV, as in HSE06. The band gap in HSE06 is 1.28 eV, and without phonons nothing is absorbed between the two.", "The transition across r²SCAN+rVV10's least direct gap, at Γ, is weak: its Kane energy 2|p|²/m is 0.07 eV, as a mean over polarisations (0.22 along a, 0.00 along b and 0.00 along c). That is summed over the 2 transitions within about 0.03 eV of the lowest. The first transition at that point whose mean Kane energy is 1 eV or more lies 0.88 eV higher.", "Direct absorption that is under 1 per μm, but can still matter in a thick piece, begins at the least direct gap of 1.34 eV.", "Some polarisation reaches 1 per μm at 2.18 eV, and at 2.28 eV all of them do, a spread of 0.11 eV. By axis, it is first reached at 2.18 eV along a, 2.19 eV along b and 2.28 eV along c.", "Up to 8 eV, the mean ε₂, smoothed by 0.1 eV, has peaks of 20 at 2.8 eV and 10 at 5.9 eV.", "Light of 589 nm lies above the direct gap, so the index there is the real part of a complex one, which we haven't tested and which can change fast with the wavelength. The mean index rises by 1.1247 from 656 to 486 nm, for an Abbe number of 2.5, which doesn't count, since the crystal absorbs at or near those wavelengths.", "Sunlight (AM1.5G) offers 36.3 mA/cm² above the band gap of 1.28 eV, of which a film 500 nm thick on a mirror, with no reflection at its front, absorbs 17.5 by direct transitions. With only the radiative loss of a perfect absorber with that gap, a film's efficiency would be 15.5%.", "Spin–orbit coupling, which is left out, narrows the least direct gap by 0.15 eV, and may move the onsets by as much. The absorption at 589 nm could then be much stronger.", "The remaining notes are on the crystal's structure and ground state.", "At its size, the gap in r²SCAN+rVV10 is typically 20 to 40% too narrow, by our tests, and can be under half the real one."]}, "run_times": {"this_property": ["HSE06 single point with band energies (12 atoms, 64 k-points, bands at 1 k-point): 55 s on 16 vCPUs (AMD EPYC).", "r²SCAN+rVV10 single point with independent-particle optics (12 atoms, 112 k-points, 56-point k-mesh for the optics, 181 bands, k·p interpolation between the k-points): 2.1 min on 4 vCPUs (AMD EPYC).", "r²SCAN+rVV10 single point with independent-particle optics (12 atoms, 112 k-points, 1 k-point for the optics, 39 empty bands): 76 s on 4 vCPUs (AMD EPYC).", "Together these used 28 vCPU-minutes."]}}